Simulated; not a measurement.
{"formula": "BiMg2RhO6", "space_group": "R3", "property": "refractive index and optical absorption", "method": {"name": "r²SCAN by independent particles, moved to HSE06's gap, without excitons, local fields, phonons or spin–orbit coupling", "program": "dft"}, "notes": ["The onsets share the error of HSE06's gap. In our tests on 13 compounds of Ru, Rh or Os without moments, to which it gave under 2.3 eV, HSE06's gap was always wider than the measured one, by 0.35 eV on average.", "Coordinates of k are in the reciprocal axes of the conventional cell."], "caution": "Some of these results are doubtful; see the notes after them.", "structure": {"cell": {"a": 5.263, "c": 14.082}, "sites": [["Bi", "3a", 0, 0, 0], ["Mg", "3a", 0, 0, 0.207], ["Mg", "3a", 0, 0, 0.7147], ["Rh", "3a", 0, 0, 0.5099], ["O", "9b", 0.0085, 0.6958, 0.1076], ["O", "9b", 0.0519, 0.3679, 0.271]], "relaxed_in": "r²SCAN", "starting_structure": "a calculated one from the Alexandria database"}, "values": {"refractive_index_at_long_wavelengths": 2.99, "electronic_permittivity": 8.95, "refractive_index_at_589_nm": 4.61, "refractive_index_at_589_nm_by_polarisation": {"across c": 3.73, "along c": 6.01}, "birefringence_at_long_wavelengths": 0.087, "birefringence_at_589_nm": 2.287, "abbe_number": null, "onset_of_direct_absorption_at_1_per_μm_eV": 1.27, "onset_above_band_gap_eV": 0.22, "onset_of_direct_absorption_at_10_per_μm_eV": 1.75, "direct_absorption_at_589_nm_per_μm": 46, "efficiency_of_an_ideal_solar_cell_0.5_μm_thick_by_direct_absorption_percent": 24.6}, "ground_state": {"method": "r²SCAN", "program": "dft", "energy_above_hull_meV_per_atom": 63, "magnetic_order": "none"}, "notes_on_the_results": {"notes": ["The shift to HSE06's gap, of 0.84 eV, is probably set by d or f levels. It would then be false for the other transitions, and this spectrum far from the real one.", "Every transition is moved up by 0.84 eV, which makes the least direct gap 1.24 eV, as in HSE06. The band gap in HSE06 is 1.04 eV, and without phonons nothing is absorbed between the two.", "The transition across r²SCAN's least direct gap, at a point near k = (0, 0, 0.1), is weak: its Kane energy 2|p|²/m is 0.13 eV, as a mean over polarisations (0.19 across c and 0.00 along c). The first transition at that point whose mean Kane energy is 1 eV or more lies 1.58 eV higher.", "Some polarisation reaches 1 per μm at 1.25 eV, and at 1.59 eV all of them do, a spread of 0.34 eV. By axis, it is first reached at 1.25 eV across c and 1.59 eV along c.", "Up to 8 eV, the mean ε₂, smoothed by 0.1 eV, has peaks of 22 at 2.2 eV, 5.1 at 4.3 eV and 6.6 at 5.9 eV.", "Light of 589 nm lies above the direct gap, so the index there is the real part of a complex one, which we haven't tested and which can change fast with the wavelength. The mean index doesn't rise from 656 nm to 486, where it is 4.25 and 2.03, so it has no Abbe number.", "Sunlight (AM1.5G) offers 45.9 mA/cm² above the band gap of 1.04 eV, of which a film 500 nm thick on a mirror, with no reflection at its front, absorbs 35.8 by direct transitions. With only the radiative loss of a perfect absorber with that gap, a film's efficiency would be 24.6%. That is as uncertain as the absorption near the edge.", "The shift exceeds the gap that it corrects, so the strength of the absorption near the edge is uncertain. If p, d or f levels of Bi form a band edge, spin–orbit coupling mixes them, which can brighten a weak or forbidden transition, though not one that parity forbids, and can shrink the spread between polarisations.", "Spin–orbit coupling, which is left out, narrows the least direct gap by 0.05 eV, and may move the onsets by as much.", "The remaining notes are on the crystal's structure and ground state.", "In r²SCAN, a gap as narrow as this crystal's is often half the real one, or less."], "on_the_method": {"known_error": "In our test on pyrite, in which so large a shift was set by d levels, this method put the edge of absorption over 1 eV too high."}}, "run_times": {"this_property": ["HSE06 single point with band energies (10 atoms, 5×5×5 k-mesh, bands at 5 k-points): 31 s on 16 vCPUs (AMD EPYC).", "r²SCAN single point with independent-particle optics, 2 runs (10 atoms, 7×7×7 k-mesh): 20 s (1 k-point for the optics, 17 empty bands) and 16 min (32 empty bands, k·p interpolation between the k-points) on 4 vCPUs (AMD EPYC).", "Together these used 73 vCPU-minutes."]}}